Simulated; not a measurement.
{"formula": "PtAu2Zn2", "space_group": "Cmmm", "property": "Mössbauer parameters", "of": {"nucleus": "197Au"}, "method": {"name": "r²SCAN", "program": "dft", "known_error": "Those of linear gold(I) were 11 to 38% too small, and those of square-planar gold(III) up to 1.9 mm/s off, most of all where the measured one is near zero."}, "notes": ["Spin–orbit coupling is left out, which can move the gradients at and beside Pt and Au. In our tests it moved some heavy elements' by next to nothing, and Bi's in Bi₂Se₃ by over half."], "values": {"sites": {"Au": {"isomer_shift_mm_per_s": null, "quadrupole_splitting_mm_per_s": -1.22, "Vzz_1e21_V_per_m2": -10.5, "asymmetry": 0.77, "Vzz_axis": "along b (towards a neighbouring Pt)"}}}, "structure": {"cell": {"a": 3.528, "b": 15.833, "c": 2.836}, "sites": [["Pt", "2a", 0, 0, 0], ["Au", "4i", 0, 0.1822, 0], ["Zn", "4j", 0, 0.4112, 0.5]], "relaxed_in": "r²SCAN", "starting_structure": "a calculated one from the Alexandria database"}, "ground_state": {"method": "r²SCAN", "program": "dft", "energy_above_hull_meV_per_atom": 22, "magnetic_order": "none"}, "notes_on_the_results": {"notes": ["The parameters are for atoms at rest. Velocities are for the γ ray of 77.3 keV. The splitting has the sign of eQVzz, for the ground level's tabulated quadrupole moment Q of +547 mb (Stone, IAEA, INDC(NDS)-0833, 2021).", "At Au the isomer shift comes out as +1.64 mm/s.", "By Löwdin's projections in the DFT code, Au's d orbitals hold 9.76 electrons, and dxy + dx²−y² − (dxz + dyz)/2 − dz² is +0.01, with z along the axis of Vzz. These counts move charge from anions to cations, so they compare only between sites with like neighbours, and to about 0.03 electron. A positive imbalance makes Vzz more positive, but uneven p orbitals, which aren't counted, often outweigh it.", "The isomer shift is against a source in Pt, from the density at the nucleus by a straight line that is fitted to the measured shifts of 12 sites. It misses those by nearly a fifth of their range, so the shift isn't given as a value."]}, "run_times": {"this_property": ["r²SCAN single point with electric field gradients (5 atoms, 5,120 k-points): 2.2 min on 4 vCPUs (Intel Xeon).", "r²SCAN single point with electric field gradients on a coarser k-mesh as a check (5 atoms, 2,304 k-points): 32 s on 4 vCPUs (Intel Xeon).", "r²SCAN single point (5 atoms, 1,152 k-points): 26 s on 4 vCPUs (AMD EPYC).", "Together these used 13 vCPU-minutes."]}}